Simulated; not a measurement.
{"material": "amorphous SiO₂/largely crystalline HfO₂ with an oxide layer of 50% Ge and 50% V, at 3.6×10¹⁴ cations/cm²", "family": "thinner and thicker dipole layers between amorphous silica and largely crystalline hafnia", "design": {"dopant": "V", "codopant": "Ge", "share": 50, "cations": 4}, "added_cations_1e14_per_cm2": {"Ge": 1.81, "V": 1.81}, "method": "Learned potentials made this structure. NEP89 quenched the two films, and PET-MAD relaxed them, and then, with every mass set to 25 u, melted the middle of the stack at 5000 K, held it at 3200 K for 4.5 ps, cooled it to 1400 K in 9 ps and then to 100 K, and relaxed it. r²SCAN at 500 eV (PAW, Γ point, dipole correction) then relaxed it for up to 12 steps, towards 0.12 eV/Å. Atoms tagged 0 stayed where the potentials put them, and those tagged 2 moved as one body. The undoped stacks' and crystalline oxides' values were calculated beforehand in the DFT code, with the same PAW files. A threshold shift is the vacuum step of a blank, which is the same stack with a layer of HfO₂, less this stack's. The blank's layer has as many cations as this one. What HSE06 adds to the blank is taken from a blank with eight. No cell was tested for whether bonds still join the silica to the hafnia.", "check_against_measurements": "At this dose the method failed its check. With La, Al and Y, mean shifts from the blank were 0.165 V off, where predicting no shift gives 0.166, though the three came out in the measured order. From the stack with no layer, which wasn't the check's zero, they were 0.05 V off. The measured values were interpolated or scaled from other doses, and the other elements and quantities are unchecked at this one. No measured shift was compared for Ge. No measured shift was compared for V.", "limits": "There is no silicon channel, gate metal or fixed charge, and the layer was put at the interface by hand. The potentials have no explicit long-range electrostatics. PET-MAD's energies favour large dipoles more than r²SCAN's do, so it probably exaggerates differences between layers. The slab's free faces can set its gap. The melt's height is fixed by an assumed volume for each oxide, which the added thickness mostly repeats.", "note": "This is one small glass. Its step scatters from glass to glass by 0.6 to 1.2 V, depending on the layer, so only the mean of many is a prediction. A state's shares are as the DFT code divides it among the atoms, and another division would give other shares.", "zero_of_the_shifts": "The blank only adds HfO₂ to HfO₂, which should shift nothing, yet its vacuum step lies 0.21 ± 0.05 V from that of the stack with no layer, for an unknown cause. So the zero of these shifts is unsure by about that much, and those from the blank were mostly more negative than the measured ones. This layer's mean shift is negative from the blank and positive from the stack with no layer, so the calculation doesn't show which way it moves a threshold.", "threshold_shift_of_all_cells_V": {"mean": -0.14, "standard_error": 0.072, "cells": 121, "mean_from_the_stack_with_no_layer": 0.063}, "left_out_of_the_mean_because": "the gap was under 0.2 eV", "r2SCAN": {"vacuum_step_hafnia_less_silica_eV": 0.354, "slab_gap_eV": 0.083, "highest_filled_state_shares": {"O": 0.96, "Si": 0.0, "Hf": 0.04, "Ge": 0.0, "V": 0.0}, "lowest_empty_state_shares": {"O": 0.27, "Si": 0.03, "Hf": 0.0, "Ge": 0.0, "V": 0.71}, "threshold_shift_V": -2.197, "largest_force_left_eV_per_angstrom": 0.093, "dopants": {"Ge": {"effective_coordination_number": 3.92, "oxygen_bond_angstrom": 1.742, "share_of_its_oxygens_on_Si": 0.38, "share_of_its_oxygens_on_Hf": 0.62}, "V": {"effective_coordination_number": 3.83, "oxygen_bond_angstrom": 1.721, "share_of_its_oxygens_on_Si": 0.5, "share_of_its_oxygens_on_Hf": 0.38}}, "Si_O_Si_bridges": 41, "oxygens_on_one_Si": 14, "O_O_bonds": 0}, "structure_from_the_learned_potentials": {"cell_angstrom": [10.5, 10.5, 28.0], "elements": "O Si O Si O O O Si Si Si Si O O O O O O O Si O O O O O O O O Si Si O O O Si Si Si Si O O O O O Si O Si Si O O Si O O O Si Si Si O O Si O O O O O O O O O O Si Si O O Si O O O Hf Hf O O O O Hf Hf O O Hf O O O Hf Hf O Hf O O O O O O Hf Hf Hf O Hf Hf O O O O O O O O O Hf Hf Hf O O O O Hf Hf O O O Hf O O Hf O Hf Hf O Hf O O O O Hf O O O O O O O Ge Ge O O O V O O V O", "tags": "0001110010001000011100110010001011000011000011100001111111001111101111101221112211222212211111211122221112111111111222212222221111212121221222221111111111111", "positions_angstrom": [[5.39, 8.342, 5.731], [2.246, 3.444, 5.814], [2.34, 6.485, 7.799], [3.532, 8.903, 10.789], [8.612, 4.151, 10.608], [5.563, 9.595, 14.02], [1.194, 2.421, 5.097], [0.856, 8.887, 6.313], [8.602, 4.775, 12.085], [4.861, 2.137, 6.429], [2.404, 6.354, 6.169], [0.125, 1.775, 7.422], [9.541, 9.029, 10.235], [1.341, 10.381, 5.875], [5.27, 7.155, 8.046], [6.27, 3.005, 6.441], [5.158, 4.375, 8.289], [3.603, 3.652, 10.086], [1.887, 1.226, 11.072], [4.998, 6.314, 12.835], [3.773, 2.955, 5.522], [7.704, 4.504, 8.325], [6.033, 1.59, 14.635], [4.799, 3.704, 12.435], [3.962, 6.274, 5.801], [1.108, 8.76, 7.91], [2.774, 8.201, 9.58], [6.443, 4.4, 7.294], [5.823, 9.786, 6.344], [7.312, 9.922, 5.755], [7.38, 0.19, 10.167], [1.628, 7.661, 5.574], [5.648, 4.871, 13.198], [6.677, 1.364, 11.071], [0.986, 2.712, 8.402], [5.941, 8.342, 8.902], [6.418, 5.698, 6.302], [5.719, 9.681, 7.973], [2.924, 10.432, 10.994], [8.554, 2.244, 14.991], [4.353, 1.982, 7.98], [0.433, 1.247, 5.918], [5.031, 0.62, 5.871], [8.786, 10.09, 6.308], [7.296, 1.511, 15.659], [5.105, 8.699, 10.289], [3.189, 8.025, 12.132], [1.553, 7.498, 8.812], [9.752, 8.802, 6.045], [9.444, 0.815, 5.456], [1.853, 4.984, 5.479], [3.367, 3.815, 11.678], [9.092, 4.576, 9.157], [3.41, 6.593, 12.863], [0.454, 0.934, 11.719], [2.475, 2.488, 12.013], [5.167, 0.628, 13.623], [5.973, 2.408, 10.028], [0.121, 3.906, 9.049], [8.699, 10.322, 7.923], [7.515, 8.239, 9.201], [7.136, 4.978, 12.637], [5.584, 4.63, 14.761], [9.219, 6.224, 9.042], [1.648, 1.796, 9.557], [2.088, 3.343, 7.413], [0.773, 6.942, 10.132], [8.311, 9.695, 9.36], [4.766, 3.052, 9.147], [7.867, 1.893, 11.983], [5.509, 0.8, 12.049], [5.295, 6.881, 6.444], [2.847, 3.864, 15.145], [7.841, 0.589, 22.899], [7.512, 9.339, 21.086], [0.227, 5.624, 18.529], [2.352, 2.026, 14.913], [3.779, 6.036, 17.68], [10.281, 0.594, 22.848], [4.984, 9.346, 20.889], [8.268, 5.081, 15.577], [9.964, 3.925, 15.071], [1.15, 4.089, 21.374], [2.59, 4.088, 22.901], [5.031, 7.594, 22.848], [8.986, 5.839, 22.474], [6.261, 0.474, 19.261], [7.84, 4.089, 22.903], [2.263, 2.339, 21.087], [5.479, 2.199, 18.712], [0.962, 9.33, 18.548], [0.69, 8.21, 14.738], [4.234, 4.756, 16.217], [10.419, 9.719, 16.975], [2.59, 0.588, 22.901], [9.358, 10.315, 13.835], [8.764, 5.53, 18.64], [2.852, 9.042, 18.245], [7.513, 2.341, 21.087], [3.735, 5.839, 22.476], [3.736, 9.338, 22.474], [6.4, 4.091, 21.376], [6.277, 5.385, 17.091], [7.93, 4.241, 17.498], [5.341, 5.972, 18.773], [2.262, 9.339, 21.086], [1.334, 4.036, 19.175], [5.06, 10.096, 16.88], [4.084, 3.267, 17.61], [0.774, 7.46, 19.255], [7.561, 10.361, 15.892], [3.792, 1.06, 18.942], [5.847, 7.813, 19.126], [8.674, 7.595, 16.718], [2.196, 2.232, 18.538], [1.149, 0.589, 21.375], [8.986, 2.34, 22.476], [10.281, 4.095, 22.845], [10.235, 2.346, 20.89], [0.524, 2.295, 14.301], [7.841, 7.589, 22.9], [1.15, 7.59, 21.373], [8.986, 9.339, 22.475], [2.59, 7.588, 22.899], [10.234, 9.348, 20.889], [10.234, 5.848, 20.889], [4.653, 9.588, 18.771], [2.971, 6.6, 14.459], [1.894, 1.614, 16.743], [9.546, 9.084, 15.335], [2.263, 5.838, 21.086], [9.548, 1.535, 13.005], [6.4, 7.589, 21.375], [6.103, 7.658, 15.913], [6.399, 0.589, 21.374], [9.916, 3.812, 17.074], [7.513, 5.838, 21.088], [10.281, 7.594, 22.845], [0.43, 5.437, 14.307], [3.735, 2.338, 22.476], [4.985, 2.345, 20.892], [5.03, 4.093, 22.847], [5.031, 0.591, 22.847], [4.984, 5.848, 20.891], [6.939, 2.308, 17.082], [8.222, 7.584, 14.3], [9.16, 6.364, 11.779], [1.305, 6.657, 15.148], [6.029, 9.373, 15.679], [2.742, 5.283, 12.072], [3.626, 0.868, 13.968], [1.078, 6.22, 16.817], [7.678, 6.81, 15.655], [1.112, 0.705, 19.27], [6.348, 4.03, 19.219], [9.596, 7.252, 10.38], [9.45, 3.808, 13.002]]}, "structure_after_r2SCAN": {"cell_angstrom": [10.5, 10.5, 28.0], "elements": "O Si O Si O O O Si Si Si Si O O O O O O O Si O O O O O O O O Si Si O O O Si Si Si Si O O O O O Si O Si Si O O Si O O O Si Si Si O O Si O O O O O O O O O O Si Si O O Si O O O Hf Hf O O O O Hf Hf O O Hf O O O Hf Hf O Hf O O O O O O Hf Hf Hf O Hf Hf O O O O O O O O O Hf Hf Hf O O O O Hf Hf O O O Hf O O Hf O Hf Hf O Hf O O O O Hf O O O O O O O Ge Ge O O O V O O V O", "tags": "0001110010001000011100110010001011000011000011100001111111001111101111101221112211222212211111211122221112111111111222212222221111212121221222221111111111111", "positions_angstrom": [[5.39, 8.342, 5.731], [2.246, 3.444, 5.814], [2.34, 6.485, 7.799], [3.554, 8.916, 10.786], [8.628, 4.086, 10.608], [5.683, 9.612, 14.096], [1.194, 2.421, 5.097], [0.856, 8.887, 6.313], [8.664, 4.673, 12.1], [4.861, 2.137, 6.429], [2.404, 6.354, 6.169], [0.125, 1.775, 7.422], [9.548, 8.962, 10.225], [1.341, 10.381, 5.875], [5.27, 7.155, 8.046], [6.27, 3.005, 6.441], [5.158, 4.375, 8.289], [3.718, 3.646, 10.144], [1.962, 1.243, 11.068], [5.086, 6.337, 12.772], [3.773, 2.955, 5.522], [7.704, 4.504, 8.325], [6.133, 1.602, 14.719], [4.836, 3.725, 12.57], [3.962, 6.274, 5.801], [1.108, 8.76, 7.91], [2.752, 8.216, 9.595], [6.443, 4.4, 7.294], [5.823, 9.786, 6.344], [7.312, 9.922, 5.755], [7.386, 0.131, 10.17], [1.628, 7.661, 5.574], [5.731, 4.924, 13.241], [6.772, 1.342, 11.098], [0.986, 2.712, 8.402], [5.941, 8.342, 8.902], [6.418, 5.698, 6.302], [5.719, 9.681, 7.973], [3.016, 10.466, 10.949], [8.656, 2.185, 14.888], [4.353, 1.982, 7.98], [0.433, 1.247, 5.918], [5.031, 0.62, 5.871], [8.786, 10.09, 6.308], [7.444, 1.507, 15.692], [5.118, 8.682, 10.279], [3.239, 8.042, 12.125], [1.553, 7.498, 8.812], [9.752, 8.802, 6.045], [9.444, 0.815, 5.456], [1.853, 4.984, 5.479], [3.445, 3.825, 11.734], [9.085, 4.536, 9.168], [3.496, 6.613, 12.857], [0.546, 0.886, 11.698], [2.542, 2.495, 12.009], [5.284, 0.64, 13.694], [6.051, 2.371, 10.021], [0.121, 3.906, 9.049], [8.699, 10.322, 7.923], [7.52, 8.219, 9.148], [7.195, 4.914, 12.6], [5.812, 4.825, 14.817], [9.198, 6.2, 9.092], [1.682, 1.83, 9.553], [2.088, 3.343, 7.413], [0.789, 6.872, 10.111], [8.318, 9.659, 9.352], [4.825, 3.029, 9.166], [8.029, 1.817, 11.948], [5.624, 0.823, 12.114], [5.295, 6.881, 6.444], [3.176, 3.859, 15.284], [8.362, 0.672, 23.005], [8.034, 9.422, 21.191], [0.727, 5.766, 18.722], [2.533, 2.067, 14.992], [4.106, 6.072, 17.813], [10.802, 0.677, 22.954], [5.505, 9.428, 20.995], [8.547, 5.107, 15.721], [10.064, 3.817, 15.117], [1.671, 4.172, 21.48], [3.111, 4.17, 23.007], [5.552, 7.676, 22.953], [9.507, 5.922, 22.58], [6.704, 0.551, 19.349], [8.362, 4.172, 23.009], [2.784, 2.422, 21.192], [5.888, 2.255, 18.842], [1.345, 9.432, 18.612], [0.684, 8.0, 14.729], [4.537, 4.784, 16.362], [10.773, 9.642, 16.999], [3.112, 0.671, 23.006], [9.576, 10.234, 13.891], [9.292, 5.571, 18.651], [3.239, 9.147, 18.352], [8.034, 2.423, 21.193], [4.256, 5.921, 22.581], [4.257, 9.42, 22.58], [6.921, 4.173, 21.481], [6.62, 5.459, 17.188], [8.31, 4.264, 17.643], [5.695, 6.046, 18.88], [2.784, 9.422, 21.192], [1.781, 4.112, 19.258], [5.359, 10.181, 16.994], [4.452, 3.332, 17.777], [1.278, 7.573, 19.367], [7.746, 10.358, 15.886], [4.211, 1.128, 19.095], [6.218, 7.875, 19.184], [8.731, 7.678, 16.853], [2.613, 2.296, 18.627], [1.67, 0.672, 21.481], [9.508, 2.422, 22.582], [10.802, 4.177, 22.95], [10.756, 2.429, 20.996], [0.694, 2.223, 14.342], [8.362, 7.672, 23.006], [1.672, 7.672, 21.478], [9.507, 9.422, 22.581], [3.111, 7.67, 23.004], [10.756, 9.431, 20.994], [10.755, 5.931, 20.995], [5.042, 9.671, 18.903], [3.099, 6.642, 14.443], [2.272, 1.636, 16.844], [9.705, 9.035, 15.456], [2.784, 5.92, 21.192], [9.69, 1.444, 13.064], [6.921, 7.672, 21.48], [6.179, 7.658, 15.984], [6.921, 0.671, 21.48], [10.056, 3.48, 17.055], [8.034, 5.921, 21.194], [10.803, 7.677, 22.951], [0.731, 5.209, 14.411], [4.257, 2.421, 22.582], [5.506, 2.428, 20.998], [5.552, 4.176, 22.953], [5.552, 0.673, 22.952], [5.505, 5.93, 20.996], [7.192, 2.348, 17.092], [8.309, 7.528, 14.42], [9.225, 6.299, 11.78], [1.47, 6.544, 15.188], [6.191, 9.374, 15.746], [2.816, 5.302, 12.068], [3.735, 0.886, 13.988], [1.38, 6.201, 16.891], [7.782, 6.796, 15.811], [1.55, 0.773, 19.369], [6.817, 4.1, 19.306], [9.633, 7.198, 10.406], [9.58, 3.777, 13.0]]}, "run_times": ["melt and quench of 2 cells with the learned potential PET-MAD, 64 runs (157 atoms): 1,964 to 4,456 s each on 4 vCPUs (AMD EPYC, Intel Xeon).", "r²SCAN relaxation, 128 runs (157 atoms): 90 to 927 s each on 16 vCPUs (AMD EPYC, Intel Xeon).", "HSE06 single point, 4 runs (157 atoms): 409 to 701 s each on 16 vCPUs (AMD EPYC)."]}